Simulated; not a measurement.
{"formula": "YHf2N3", "space_group": "Immm", "property": "optical response and colour of a metal", "method": {"name": "r²SCAN", "program": "dft", "known_error": "In our tests on 21 metals, its reflectance near 633 nm missed the measured one by 4 percentage points in the median, but by 19 to 28 in copper, TiN and AuAl₂, and in an earlier test by 38 in VN."}, "notes": ["The spectrum is that of independent particles, without local fields or spin–orbit coupling. The free electrons' damping isn't calculated, but taken as 0.1 eV. The transitions between bands are smeared by 0.1 eV, and their lifetimes, which would smooth peaks and dips, are left out.", "A reflectance is a flat surface's at normal incidence, and the colour is that of its mirror reflection in daylight. They and ε are means over polarisations. The film is free-standing and has that mean ε, and the sunlight is AM1.5G. The sphere is far smaller than the wavelength, and a value for a range is a mean over photon energy. The dip is the lowest clear local minimum from 390 to 750 nm, and its place is only rough.", "The lowest plasmon is taken as the first energy at which ε₁ rises through zero with an ε₂ under 2, or under 5 if that zero is sharp. The strongest peak of energy loss can lie far higher."], "caution": "The crystal's structure or ground state is in some doubt; see the notes after the results.", "structure": {"cell": {"a": 3.26, "b": 4.648, "c": 9.838}, "sites": [["Y", "2a", 0, 0, 0], ["Hf", "4i", 0, 0, 0.3346], ["N", "2d", 0.5, 0, 0.5], ["N", "4j", 0.5, 0, 0.1782]], "relaxed_in": "r²SCAN", "starting_structure": "a calculated one from the Alexandria database"}, "values": {"unscreened_plasma_energy_of_free_electrons_eV": 7.13, "least_unscreened_plasma_energy_over_polarisations_eV": 6.78, "polarisation_of_plasmon_and_onset": "none, as they are those of the mean ε", "lowest_plasmon_eV": 2.83, "interband_onset_eV": null, "width_of_clear_window_above_plasmon_eV": 0.27, "reflectance_percent": {"450 nm": 42, "550 nm": 88, "633 nm": 92, "650 nm": 93}, "permittivity_at_633_nm": {"ε1": -9.1, "ε2": 1.2}, "dip_in_reflectance": {"wavelength_nm": 420, "reflectance_percent": 3}, "interband_ε2": {"0.5 eV": 40, "0.75 eV": 12, "1 eV": 4.2, "1.25 eV": 2.0, "1.5 eV": 1.1, "2 eV": 0.53, "3 eV": 0.58, "5 eV": 4.3}, "plasmonic_quality_−ε1/ε2_at_633_nm": 7.4, "colour_CIELAB": {"L*": 95, "a*": -12, "b*": 38, "C*": 40}, "sunlight_absorbed_by_an_opaque_piece_percent": 18, "daylight_through_a_10_nm_film_percent": 81, "width_of_hyperbolic_range_eV": 0.0, "absorption_of_a_small_sphere_in_water_um2_per_um3": {"400 to 700 nm": 59, "700 to 1350 nm": 1.2}, "mean_interband_ε2_from_800_to_2500_nm": 8.9}, "ground_state": {"method": "r²SCAN", "program": "dft", "energy_above_hull_meV_per_atom": 51, "magnetic_order": "none"}, "notes_on_the_results": {"notes": ["The free electrons' plasma energy is 7.13 eV (7.2 along a, 7.4 along b and 6.8 along c). With the transitions between bands, the lowest plasmon lies at 2.83 eV, where the mean ε₁ rises through zero and ε₂, with the free electrons' part, is 0.58. By axis, the lowest plasmons are: 2.85 eV along a, 2.77 eV along b and 2.86 eV along c.", "The mean ε₂ of the transitions between bands is already over 1 at 0.3 eV, the lowest energy that is looked at, so no onset is given. But it falls under 1 higher up. Counting only energies below 5 eV, it stays there longest from 1.57 eV, and that stretch ends at 3.10 eV. It stays under 1 from the plasmon up to 3.10 eV, which is a clear window of 0.27 eV.", "Between 0.5 and 5 eV, a small sphere of it in water absorbs with its most prominent peak at 2.42 eV, where its cross-section for each volume is 280 μm² per μm³ and ε is −3.6 + 0.75i for the polarisation that absorbs most. The sphere's plasmon needs ε₁ near −3.5 and a small ε₂.", "From 2.78 eV to 2.86 eV, ε₁ is negative for one polarisation and positive for another. But to count as hyperbolic it has to be larger in size than ε₂ in both, and no such range is 0.05 eV wide. Within that stretch it comes nearest at 2.82 eV, where ε is −0.21 + 0.64i along a, 0.34 + 0.57i along b and −0.31 + 0.53i along c.", "The remaining notes are on the crystal's structure and ground state.", "Another structure of this formula, one from OQMD in space group P-3m1, lies 35 meV per atom below the crystal."]}, "run_times": {"this_property": ["r²SCAN single point with independent-particle optics (6 atoms, 960 k-points, 40 empty bands): 30 min on 4 vCPUs (AMD EPYC)."]}}